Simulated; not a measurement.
{"material": "P6₃/mmc V₂AlC(0001) on I4/mcm Mo₂B(101)", "family": "joints between two conductors", "design": {"substrate": "Mo2B", "film": "V2AlC", "fit": 1}, "method": "One abrupt interface between two stoichiometric slabs in vacuum, at 0 K, with the film strained to the substrate. Indices are on the axes of each space group's standard setting. Each crystal was relaxed beforehand in r²SCAN+rVV10 in VASP. The learned potential PET-MAD ranked its faces and endings, and with D3 chose the arrangement, and but for magnetic metals and some other magnets set the film's thinning and inner displacements and each slab's far face, which DFT holds as they are. r²SCAN+rVV10 in our DFT code (PAW, 480 eV, dipole correction) relaxed up to 6 Å on each side of the interface, and the same atoms of each slab alone, for up to three pairs of endings. The values are those of the pair with the highest work of separation less the cost of its two cuts, which is the potential's less what the bare slabs gain in DFT.", "check_against_measurements": {"summary": "The works were compared with published values for 30 pairs. The 6 pairs of solid elements, whose values rest on estimated surface energies, were 0.27 J/m² off (root mean square), but the 24 of a metal on a carbide, nitride or boride, mostly measured as liquid drops and then raised by 28% (the median by which the solid metals' calculated surface energies exceed their liquids' measured surface tensions), were 1.3 J/m² too high on average, and their differences hardly beat predicting none (1.15 against 1.26 J/m²). The work functions of 41 faces, nearly all of elements, were 0.31 eV off, and 0.11 eV too low on average. Works between other compounds, and the distance, are unchecked. About a fifth of the library was added after this comparison: most of its magnets, ordered alloys and semimetals, every crystal of over 24 atoms, and those with Pr, Nd or a noble gas.", "properties": {"work of separation": {"bar": "missed, with an error in a change of 1.18 J/m², against a bar of 0.45 and 1.44 for predicting no change", "least_change_taken_as_resolved": "1.45 J/m²"}, "contact potential": {"bar": "missed, with an error in a change of 0.41 eV, against a bar of 0.30 and 0.82 for predicting no change", "least_change_taken_as_resolved": "0.45 eV"}}}, "warnings": ["Nothing tests how far the two crystals would react in time, or whether this interface could be grown. Other faces, endings or oxygen contents can give very different values."], "substrate": {"formula": "Mo2B", "space_group": "I4/mcm", "lattice_lengths_A": [5.533, 5.533, 4.753], "face": "(101)", "cells_in_the_ending": 1, "outer_planes_before_relaxing": "MoB, Mo at 0.6 Å, MoB at 1.9 Å, Mo at 2.4 Å", "on_the_relaxed_bare_face": "each element's outermost atom lies at a depth of 0.0 Å for Mo and 0.3 Å for B", "bare_work_function_eV": 4.1}, "film": {"formula": "V2AlC", "space_group": "P6_3/mmc", "lattice_lengths_A": [2.88, 2.88, 13.097], "face": "(0001)", "cells_in_the_ending": 1, "outer_planes_before_relaxing": "V, C at 1.1 Å, V at 2.3 Å", "on_the_relaxed_bare_face": "each element's outermost atom lies at a depth of 0.0 Å for V, 1.1 Å for C and 4.5 Å for Al", "note": "The lattice lengths are the unstrained crystal's, and the bare levels the strained film's.", "bare_work_function_eV": 5.05}, "fit": "12 cells of V₂AlC(0001) on 4 of Mo₂B(101), with [11-20] along [010], in 80.7 Å² and 180 atoms; the film is strained by −2.5% and −3.9% in the plane and +1.7% along its normal", "values": {"work_of_separation_J_per_m2": 5.43, "shortest_distance_across_A": 2.22, "contact_potential_eV": 0.95}, "standard_errors": {}, "definitions": {"work_of_separation_J_per_m2": "The energy to part the interface into two relaxed slabs, with the film still strained.", "shortest_distance_across_A": "The shortest distance between an atom of the substrate and one of the film.", "contact_potential_eV": "The film's work function less the substrate's, on the bare faces that join."}, "search": ["the learned potential PET-MAD, with D3's dispersion, relaxed 32 placings of 2 pairs of endings, and has a work of separation of 5.78 J/m² for this one", "Mo₂B ends, before relaxing and in one cell of its face, in MoB, Mo at 0.6 Å, MoB at 1.9 Å, Mo at 2.4 Å", "V₂AlC ends, before relaxing and in one cell of its face, in V, C at 1.1 Å, V at 2.3 Å"], "other_endings": [], "bonding": "shortest distance across 2.22 Å (V–B, the film's atom first); contacts within 1.17 times their covalent radii and 0.7 Å of both atoms' shortest: V–B 11.1 per nm² at 2.22–2.62 Å, V–Mo 18.6 per nm² at 2.33–2.96 Å", "structure": {"cell_A": [[-3.344, 4.409, 0.0], [-11.624, -8.817, 0.0], [0.0, 0.0, 38.4]], "symbols": "Mo B Mo Mo B Mo Mo B Mo Mo B Mo Mo B Mo Mo B Mo Mo B Mo Mo B Mo Mo B Mo Mo B Mo Mo B Mo Mo B Mo Mo B Mo Mo B Mo Mo B Mo Mo B Mo Mo B Mo Mo B Mo Mo B Mo Mo B Mo Mo B Mo Mo B Mo Mo B Mo Mo B Mo Mo B Mo Mo B Mo Mo B Mo Mo B Mo Al V C V Al V C V Al V C V Al V C V Al V C V Al V C V Al V C V Al V C V Al V C V Al V C V Al V C V Al V C V Al V C V Al V C V Al V C V Al V C V Al V C V Al V C V Al V C V Al V C V Al V C V Al V C V Al V C V Al V C V", "substrate_atoms": 84, "positions_from_the_learned_potential_A": [[-8.1, -0.52, 7.08], [-8.35, -2.83, 7.38], [-5.97, -2.18, 7.52], [-7.09, -4.27, 8.7], [-9.33, -3.56, 8.9], [-8.26, -1.54, 9.33], [-6.01, -2.28, 10.5], [-4.91, -0.24, 10.88], [-8.39, -4.04, 11.09], [-8.36, -1.69, 12.31], [-6.07, -1.13, 12.6], [-6.15, -3.49, 12.89], [-8.47, -4.14, 14.07], [-7.36, -2.12, 14.51], [-5.04, -1.49, 14.69], [-6.17, -3.57, 15.96], [-8.5, -2.93, 16.04], [-7.37, -0.91, 16.55], [-5.07, -1.73, 17.74], [-9.81, -3.93, 17.73], [-7.67, -3.36, 18.07], [-3.53, -0.52, 7.08], [-3.77, -2.83, 7.38], [-4.74, 2.23, 7.52], [-5.86, 0.14, 8.7], [-4.75, -3.56, 8.9], [-3.68, -1.54, 9.33], [-4.78, 2.12, 10.5], [-0.34, -0.24, 10.88], [-7.16, 0.37, 11.09], [-3.78, -1.69, 12.31], [-4.84, 3.28, 12.6], [-4.92, 0.92, 12.89], [-7.24, 0.24, 14.1], [-6.14, 2.27, 14.55], [-3.83, 2.9, 14.7], [-4.93, 0.81, 15.96], [-3.84, -2.91, 16.02], [-2.75, -0.91, 16.61], [-3.82, 2.74, 17.85], [-8.68, 0.34, 18.28], [-6.28, 0.99, 18.11], [-13.92, -4.93, 7.08], [-2.54, 1.58, 7.38], [-11.78, -6.59, 7.52], [-1.28, 0.14, 8.7], [-3.52, 0.85, 8.9], [-2.45, 2.87, 9.33], [-11.82, -6.69, 10.5], [-10.73, -4.65, 10.88], [-2.58, 0.37, 11.09], [-2.55, 2.72, 12.31], [-11.88, -5.54, 12.6], [-11.96, -7.9, 12.89], [-2.65, 0.23, 14.12], [-13.2, -6.55, 14.53], [-10.88, -5.93, 14.65], [-12.0, -8.0, 15.94], [-2.63, 1.5, 16.09], [-13.17, -5.28, 16.55], [-10.85, -5.97, 17.66], [-4.01, 0.38, 18.23], [-1.51, 1.08, 18.14], [-9.34, -4.93, 7.08], [-9.58, -7.24, 7.38], [-10.55, -2.18, 7.52], [-11.67, -4.27, 8.7], [-10.56, -7.97, 8.9], [-9.49, -5.95, 9.33], [-10.59, -2.28, 10.5], [-6.15, -4.65, 10.88], [-12.97, -4.04, 11.09], [-9.59, -6.1, 12.31], [-10.65, -1.13, 12.6], [-10.73, -3.49, 12.89], [-13.07, -4.18, 14.08], [-8.62, -6.51, 14.41], [-9.62, -1.47, 14.67], [-10.79, -3.57, 15.74], [-9.7, -7.33, 16.01], [-8.58, -5.34, 16.42], [-9.74, -1.64, 17.73], [-14.28, -3.97, 18.3], [-12.01, -3.32, 18.06], [-1.85, 0.16, 31.32], [-3.71, 3.96, 29.11], [-12.18, -7.68, 27.96], [-1.84, 0.16, 26.8], [-3.7, 3.96, 24.63], [-1.86, 0.14, 22.49], [-12.2, -7.68, 21.37], [-3.72, 3.96, 20.2], [-4.62, -0.21, 31.32], [-3.14, -0.82, 29.11], [-3.33, 0.77, 27.96], [-4.62, -0.2, 26.8], [-3.13, -0.81, 24.63], [-4.61, -0.21, 22.47], [-3.34, 0.73, 21.34], [-3.12, -0.84, 19.99], [-3.52, 2.36, 31.32], [-2.04, 1.75, 29.11], [-13.85, -5.47, 27.96], [-3.52, 2.37, 26.8], [-2.03, 1.76, 24.63], [-3.54, 2.37, 22.5], [-13.87, -5.47, 21.36], [-2.1, 1.73, 20.28], [-6.3, 1.99, 31.32], [-4.81, 1.38, 29.11], [-5.0, 2.98, 27.96], [-6.29, 2.0, 26.8], [-4.8, 1.39, 24.63], [-6.3, 2.02, 22.46], [-5.02, 2.98, 21.31], [-4.79, 1.38, 20.19], [-5.73, -2.78, 31.32], [-7.58, 1.02, 29.11], [-4.43, -1.8, 27.96], [-5.72, -2.78, 26.8], [-7.57, 1.02, 24.63], [-5.71, -2.76, 22.49], [-4.43, -1.76, 21.29], [-7.6, 1.03, 20.2], [-8.5, -3.15, 31.32], [-7.01, -3.76, 29.11], [-7.2, -2.16, 27.96], [-8.49, -3.14, 26.8], [-7.0, -3.75, 24.63], [-8.52, -3.15, 22.42], [-7.19, -2.16, 21.32], [-6.92, -3.77, 20.23], [-7.4, -0.58, 31.32], [-5.91, -1.19, 29.11], [-6.1, 0.41, 27.96], [-7.39, -0.57, 26.8], [-5.9, -1.18, 24.63], [-7.37, -0.58, 22.49], [-6.1, 0.41, 21.35], [-5.92, -1.16, 20.15], [-10.17, -0.95, 31.32], [-8.69, -1.56, 29.11], [-8.87, 0.04, 27.96], [-10.16, -0.94, 26.8], [-8.68, -1.55, 24.63], [-10.18, -0.97, 22.45], [-8.84, 0.03, 21.39], [-8.63, -1.49, 20.13], [-9.6, -5.72, 31.32], [-11.46, -1.92, 29.11], [-8.3, -4.74, 27.96], [-9.59, -5.71, 26.8], [-11.45, -1.92, 24.63], [-9.6, -5.71, 22.38], [-8.31, -4.71, 21.25], [-11.47, -1.86, 20.08], [-12.37, -6.09, 31.32], [-10.89, -6.7, 29.11], [-11.08, -5.1, 27.96], [-12.37, -6.08, 26.8], [-10.88, -6.69, 24.63], [-12.34, -6.06, 22.46], [-11.08, -5.12, 21.2], [-10.92, -6.8, 20.08], [-11.27, -3.52, 31.32], [-9.79, -4.13, 29.11], [-9.98, -2.53, 27.96], [-11.26, -3.51, 26.8], [-9.78, -4.12, 24.63], [-11.25, -3.52, 22.37], [-9.97, -2.51, 21.2], [-9.81, -4.08, 19.97], [-14.05, -3.88, 31.32], [-12.56, -4.49, 29.11], [-12.75, -2.9, 27.96], [-14.04, -3.88, 26.8], [-12.55, -4.49, 24.63], [-14.01, -3.86, 22.47], [-12.74, -2.92, 21.23], [-12.63, -4.58, 20.08]], "relaxed_positions_A": [[-8.1, -0.52, 7.08], [-8.35, -2.83, 7.38], [-5.97, -2.18, 7.52], [-7.09, -4.27, 8.7], [-9.33, -3.56, 8.9], [-8.26, -1.54, 9.33], [-6.01, -2.28, 10.5], [-4.91, -0.24, 10.88], [-8.39, -4.04, 11.09], [-8.36, -1.69, 12.31], [-6.07, -1.13, 12.6], [-6.15, -3.49, 12.89], [-8.46, -4.12, 14.06], [-7.35, -2.11, 14.52], [-5.04, -1.49, 14.68], [-6.19, -3.55, 15.97], [-8.47, -2.89, 16.01], [-7.39, -0.89, 16.58], [-5.08, -1.74, 17.76], [-9.88, -3.94, 17.79], [-7.73, -3.37, 18.08], [-3.53, -0.52, 7.08], [-3.77, -2.83, 7.38], [-4.74, 2.23, 7.52], [-5.86, 0.14, 8.7], [-4.75, -3.56, 8.9], [-3.68, -1.54, 9.33], [-4.78, 2.12, 10.5], [-0.34, -0.24, 10.88], [-7.16, 0.37, 11.09], [-3.78, -1.69, 12.31], [-4.84, 3.28, 12.6], [-4.92, 0.92, 12.89], [-7.23, 0.25, 14.12], [-6.13, 2.28, 14.55], [-3.82, 2.9, 14.7], [-4.94, 0.81, 15.97], [-3.84, -2.91, 16.04], [-2.76, -0.9, 16.61], [-3.81, 2.72, 17.86], [-8.7, 0.35, 18.3], [-6.28, 0.99, 18.14], [-13.92, -4.93, 7.08], [-2.54, 1.58, 7.38], [-11.78, -6.59, 7.52], [-1.28, 0.14, 8.7], [-3.52, 0.85, 8.9], [-2.45, 2.87, 9.33], [-11.82, -6.69, 10.5], [-10.73, -4.65, 10.88], [-2.58, 0.37, 11.09], [-2.55, 2.72, 12.31], [-11.88, -5.54, 12.6], [-11.96, -7.9, 12.89], [-2.65, 0.24, 14.13], [-13.19, -6.54, 14.53], [-10.88, -5.92, 14.66], [-12.0, -8.0, 15.95], [-2.63, 1.5, 16.09], [-13.17, -5.29, 16.56], [-10.85, -6.0, 17.69], [-4.03, 0.34, 18.26], [-1.52, 1.07, 18.16], [-9.34, -4.93, 7.08], [-9.58, -7.24, 7.38], [-10.55, -2.18, 7.52], [-11.67, -4.27, 8.7], [-10.56, -7.97, 8.9], [-9.49, -5.95, 9.33], [-10.59, -2.28, 10.5], [-6.15, -4.65, 10.88], [-12.97, -4.04, 11.09], [-9.59, -6.1, 12.31], [-10.65, -1.13, 12.6], [-10.73, -3.49, 12.89], [-13.06, -4.17, 14.09], [-8.61, -6.5, 14.41], [-9.62, -1.47, 14.67], [-10.8, -3.56, 15.78], [-9.69, -7.33, 16.01], [-8.6, -5.31, 16.41], [-9.78, -1.6, 17.79], [-14.29, -4.01, 18.36], [-12.05, -3.3, 18.08], [-1.85, 0.13, 31.36], [-3.71, 3.93, 29.15], [-12.18, -7.7, 28.0], [-1.84, 0.14, 26.84], [-3.7, 3.94, 24.67], [-1.85, 0.11, 22.53], [-12.2, -7.71, 21.41], [-3.73, 3.93, 20.22], [-4.62, -0.24, 31.36], [-3.14, -0.85, 29.15], [-3.33, 0.75, 28.0], [-4.61, -0.23, 26.84], [-3.13, -0.84, 24.67], [-4.62, -0.25, 22.52], [-3.34, 0.7, 21.39], [-3.12, -0.86, 20.03], [-3.52, 2.34, 31.36], [-2.03, 1.73, 29.15], [-13.85, -5.5, 28.0], [-3.51, 2.34, 26.84], [-2.03, 1.73, 24.67], [-3.54, 2.34, 22.53], [-13.88, -5.5, 21.4], [-2.1, 1.69, 20.32], [-6.29, 1.97, 31.36], [-4.81, 1.36, 29.15], [-5.0, 2.95, 28.0], [-6.29, 1.98, 26.84], [-4.8, 1.37, 24.67], [-6.3, 1.99, 22.5], [-5.02, 2.95, 21.35], [-4.78, 1.34, 20.22], [-5.72, -2.81, 31.36], [-7.58, 0.99, 29.15], [-4.43, -1.82, 28.0], [-5.72, -2.8, 26.84], [-7.57, 1.0, 24.67], [-5.71, -2.79, 22.51], [-4.42, -1.79, 21.32], [-7.59, 1.0, 20.24], [-8.5, -3.18, 31.36], [-7.01, -3.78, 29.15], [-7.2, -2.19, 28.0], [-8.49, -3.17, 26.84], [-7.0, -3.78, 24.67], [-8.51, -3.17, 22.44], [-7.17, -2.19, 21.33], [-6.92, -3.81, 20.22], [-7.4, -0.6, 31.36], [-5.91, -1.21, 29.15], [-6.1, 0.38, 28.0], [-7.39, -0.6, 26.84], [-5.9, -1.21, 24.67], [-7.37, -0.62, 22.53], [-6.09, 0.39, 21.39], [-5.9, -1.15, 20.15], [-10.17, -0.97, 31.36], [-8.68, -1.58, 29.15], [-8.87, 0.01, 28.0], [-10.16, -0.96, 26.84], [-8.67, -1.57, 24.67], [-10.18, -0.99, 22.46], [-8.84, -0.01, 21.42], [-8.62, -1.53, 20.13], [-9.6, -5.75, 31.36], [-11.46, -1.95, 29.15], [-8.3, -4.76, 28.0], [-9.59, -5.74, 26.84], [-11.45, -1.94, 24.67], [-9.6, -5.74, 22.42], [-8.32, -4.74, 21.27], [-11.47, -1.9, 20.11], [-12.37, -6.11, 31.36], [-10.89, -6.72, 29.15], [-11.07, -5.13, 28.0], [-12.36, -6.11, 26.84], [-10.88, -6.72, 24.67], [-12.35, -6.09, 22.49], [-11.08, -5.14, 21.23], [-10.94, -6.82, 20.11], [-11.27, -3.54, 31.36], [-9.78, -4.15, 29.15], [-9.97, -2.56, 28.0], [-11.26, -3.54, 26.84], [-9.77, -4.15, 24.67], [-11.26, -3.55, 22.41], [-9.96, -2.55, 21.23], [-9.82, -4.12, 20.0], [-14.04, -3.91, 31.36], [-12.56, -4.52, 29.15], [-12.75, -2.92, 28.0], [-14.04, -3.9, 26.84], [-12.55, -4.51, 24.67], [-14.03, -3.89, 22.51], [-12.75, -2.95, 21.27], [-12.64, -4.61, 20.12]], "largest_force_eV_per_A": 0.05}, "run_times": ["structure search with the learned potential PET-MAD and D3 (180 atoms): 294 s on 16 vCPUs (AMD EPYC).", "r²SCAN+rVV10 relaxation of a slab in our DFT code, 3 runs (84 to 180 atoms): 197 to 695 s each on 16 vCPUs (Intel Xeon).", "r²SCAN+rVV10 single point of a slab in our DFT code, 3 runs (84 to 180 atoms): 79 to 407 s each on 16 vCPUs (Intel Xeon)."]}